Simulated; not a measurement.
{"formula": "Sr2GdWO6", "space_group": "C2/m", "property": "relaxed structure and formation energy", "method": {"name": "r²SCAN+U (U = 3 eV on W)", "program": "dft", "known_error": "On oxides and halides with a U in our tests, it missed measured formation enthalpies by 0.03 eV per atom and volumes by 1% on average. Its competing phases and elements may have used any of our builds. Put on one zero, their energies agreed within 0.13 meV per atom in nine of ten, but about one magnetic run in fifty ended in another state."}, "notes": ["A learned potential took the relaxation's first steps, and DFT finished it. No distortion of lower symmetry was looked for, except any that an order of spins or orbitals brings, so the crystal may be unstable against one.", "The values with spin–orbit coupling rest on a further run, with no atom moved and the spins started along c. All the others leave it out.", "The hull is built from a list of measured and predicted phases of these elements, in the same method. Most of those were relaxed by a learned potential and then loosely by DFT, which in a few left the potential's cell as it was.", "The energies of the metals with a U, and of O₂, F₂ and Cl₂, each have a shift that is fitted to measured formation enthalpies.", "A label such as O1 counts that element's sites, in the structure's order.", "Through its 9 O, Sr shares faces with 1 Sr, 1 Gd and 2 W, edges with 4 Sr, 3 Gd and 1 W, and corners with 6 Sr and 1 W. Through its 6 O, Gd shares faces with 2 Sr, edges with 6 Sr, and corners with 6 W. Through its 6 O, W shares faces with 4 Sr, edges with 2 Sr, and corners with 2 Sr and 6 Gd.", "Its gap is called direct or indirect in the zone of the magnetic cell, which is twice as large as the crystal's primitive cell and folds its bands.", "The formation energy isn't corrected for spin–orbit coupling.", "The gap in r²SCAN+U may be too narrow, but a U on Mo or W can also open a gap in a crystal that is really a metal.", "The magnetic orders were compared without spin–orbit coupling, which is strong on W, and can change which is lowest.", "r²SCAN+U can choose the wrong magnetic order, or give one to a crystal that really has none."], "caution": "Some of these results are doubtful; see the notes after them.", "structure": {"cell": {"a": 10.021, "b": 5.911, "c": 5.926, "beta": 125.43}, "sites": [["Sr", "4i", 0.2471, 0, 0.7288], ["Gd", "2a", 0, 0, 0], ["W", "2d", 0, 0.5, 0.5], ["O", "4i", 0.275, 0, 0.1829], ["O", "8j", 0.0527, 0.2619, 0.3187]], "relaxed_in": "r²SCAN+U (U = 3 eV on W)", "before_relaxation": {"source": "a calculated one from the Alexandria database", "space_group": "C2/m", "cell": {"a": 10.156, "b": 5.979, "c": 5.976, "beta": 125.34}, "sites": [["Sr", "4i", 0.2475, 0, 0.728], ["Gd", "2a", 0, 0, 0], ["W", "2d", 0, 0.5, 0.5], ["O", "4i", 0.2731, 0, 0.1791], ["O", "8j", 0.0539, 0.2609, 0.3188]]}}, "values": {"formation_energy_eV_per_atom": -3.091, "energy_above_hull_meV_per_atom": 32, "band_gap_eV": 1.28, "gap_is_direct": false, "least_direct_gap_eV": 1.39, "density_g_per_cm3": 7.11, "volume_Å3_per_atom": 14.3, "magnetic_order": "antiferromagnetic", "kind_of_order_is_decided_in_this_method": true, "net_moment_μB_per_formula_unit": 0.0, "band_gap_with_spin_orbit_eV": 1.27, "dimensions_of_bonding": 3, "is_polar": false, "nearest_neighbours_Å": {"W–O": 1.92, "Gd–O": 2.26, "Sr–O": 2.54}, "neighbours": {"Sr": "9 O (5 at 2.54 to 2.60 and 4 at 3.03 to 3.24 Å) [3 more O at 3.34 to 3.40 Å]", "Gd": "6 O (4 at 2.26 and 2 at 2.30 Å) [GdO₆ octahedron, angles 87 to 93°]", "W": "6 O (2 at 1.92 and 4 at 2.02 Å) [WO₆ octahedron]", "O1": "1 W at 1.92 Å, 1 Gd at 2.30 Å and 3 Sr (1 at 2.54 and 2 at 3.03 Å)", "O2": "1 W at 2.02 Å, 1 Gd at 2.26 Å and 3 Sr (1 at 2.57, 1 at 2.60 and 1 at 3.24 Å)"}, "shortest_distances_of_other_pairs_Å": {"Sr–W": 3.5, "Sr–Gd": 3.52}, "lowest_mixture_of_other_formulas": [{"formula": "Sr3WO6", "space_group": "Cc", "share_of_atoms": 0.433, "formation_energy_eV_per_atom": -2.989, "structure_is_from": "the Materials Project"}, {"formula": "Sr7W4O19", "space_group": "C2/m", "share_of_atoms": 0.3, "formation_energy_eV_per_atom": -2.918, "structure_is_from": "the Materials Project"}, {"formula": "Gd2O3", "space_group": "Ia-3", "share_of_atoms": 0.25, "formation_energy_eV_per_atom": -3.81, "structure_is_from": "the Materials Project"}, {"formula": "W", "share_of_atoms": 0.017}], "energy_above_that_mixture_meV_per_atom": 32}, "notes_on_the_results": {"notes": ["The formation energy is relative to fcc Sr (ferromagnetic in r²SCAN, unlike the real metal; the moments lower that metal by about 8 meV per Sr atom), ferromagnetic hcp Gd, W's fitted energy and O₂'s fitted energy.", "Another structure of this formula, one from the Materials Project in space group C2/c, lies 5 meV per atom above the crystal, which counts as a tie, and has nearly the same volume.", "The relaxed crystal is itself among the listed phases, one from Alexandria.", "The lowest calculated mixture of competing phases rests on the fitted energy of W, with which that metal's compounds are usually off by 0.1 eV for each of its atoms, and seldom by over 0.3. Alloys and other metal-rich compounds of W are left out in r²SCAN+U, and one of them might lower the mixture.", "Occupations of the d shells' natural orbitals, out of 1 for each spin, with U = 3 eV on W: W, majority 0.97, 0.39, 0.36, 0.30, 0.29 and minority 0.37, 0.35, 0.26 × 2, 0.22.", "The electrons with a U may settle in several states, and this is the lowest that a search found in this cell."]}, "run_times": {"relaxation_and_ground_state": ["The learned potential PET-OMat, first guess at the structure, which DFT may not use (10 atoms): 8 s on 4 vCPUs (AMD EPYC).", "r²SCAN+U single point, 11 runs (spin-polarised): from 15 s (10 atoms, 4×4×4 k-mesh, light settings) to 37 s (20 atoms, 32 k-points, light settings) on 4 vCPUs (Intel Xeon), summing to 4.6 min.", "r²SCAN+U single point, 5 runs (spin-polarised): from 5 s (20 atoms, 32 k-points, light settings) to 48 s (20 atoms, 150 k-points) on 16 vCPUs (AMD EPYC), summing to 77 s.", "r²SCAN+U search for the lowest filling of the orbitals, 2 runs (spin-polarised, light settings): 51 s (20 atoms, 8 k-points) and 93 s (10 atoms, 16 k-points) on 4 vCPUs (Intel Xeon).", "r²SCAN+U relaxation (10 atoms, 4×4×4 k-mesh, spin-polarised, 8 steps): 11 s on 16 vCPUs (AMD EPYC).", "r²SCAN+U single point with band energies, 3 runs (20 atoms, spin-polarised): from 14 s (24 k-points, bands at 13 k-points) to 65 s (150 k-points, bands at 51 k-points) on 16 vCPUs, summing to 2.0 min.", "r²SCAN+U+SOC single point with band energies (20 atoms, 24 k-points, bands at 13 k-points): 25 s on 16 vCPUs (AMD EPYC).", "Together these used 90 vCPU-minutes."]}}